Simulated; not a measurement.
{"title": "A matched pair for the selective deposition of Mo: MoF₆, with BuPO₃H₂ as the inhibitor, on Mo(110) and on SiO₂", "precursor": "MoF₆ [molybdenum hexafluoride]", "inhibitor": "BuPO₃H₂ [butylphosphonic acid]", "co-reactant": "H₂ [hydrogen]", "series": ["Selective deposition: each precursor, after BuPO₃H₂ [butylphosphonic acid], on two surfaces. The first is bare Mo(110), and the second is amorphous SiO₂ with 4.1 OH per nm²", "Selective deposition: MoF₆ [molybdenum hexafluoride], after each inhibitor, on two surfaces. The first is bare Mo(110), and the second is amorphous SiO₂ with 4.1 OH per nm²"], "method": "Plane-wave PAW DFT, on periodic slabs. Learned potentials quenched any glass and proposed the poses and paths, and r²SCAN+rVV10 refined the lowest, so it gives the structures, bond lengths and charges. The other functionals' energies are single points on those structures, with hybrids only where the slab has a gap. A lower pose or path may exist, and only a few sorts of first reaction were searched. On a layer those were up to three sorts at what is left of the surface, and one attack on the inhibitor.", "known_errors": "Such calculations failed our test of whether they predict a measured selectivity. A kinetic rule, which we fixed beforehand, turned their energies into a call of growth on one surface, on the other, or with no selectivity. It was right for 22 of 50 published cases (44%), where always saying “no selectivity” is right for 25. Of the 25 selective cases it got 6 and had 3 backwards, and it called 9 of the other 25 selective. Where all the functionals agreed it was right for 19 of 38. On 24 further cases it got 11, as does that same guess. This tests the slabs, the energies and that rule together, and says nothing of any one energy's accuracy. The simpler comparisons of rates that are given here weren't tested themselves, and neither they nor the methods' agreement should be read as a forecast of whether or where a film grows. Each surface is one small, ideal patch, which is taken to stay as it is. A rate is that of the most reactive site that was found, however scarce, so a face with few such sites can seem as reactive as one with many. Steps, grain boundaries, dirt, later reactions, the precursor's decomposition in the gas and the growth of nuclei are left out, so a ratio of first steps' rates isn't a film's selectivity. This method's transition states missed our check against measurements: r²SCAN+rVV10 put 18 of 19, mostly of small molecules on silicon and metals, lower against the gas than experiments do, and was off by 0.38 eV on average (76% of their mean size, or 3.7 decades in a rate at 250 °C), and rev-vdW-DF2 by 0.30 eV (59%). A second check judged r²SCAN+rVV10's mean errors by pass marks that we fixed beforehand. Its measurements are mostly of small molecules, and its desorptions mostly of weakly bound ones, near 200 K. The 55 free-energy barriers to desorption from metals were 22% off, mostly too high, which passes, but is no better than guessing one value for all (rev-vdW-DF2 was 30% off, mostly too low, and misses). Without Au and Ag r²SCAN+rVV10's error is 32%, which would miss. The 31 on bare oxides and graphite were 18% off, which passes (rev-vdW-DF2 was 29% off, and misses). The 20 prefactors of desorption were 1.5 decades off, mostly too high, which only just passes, but is no better than guessing one value for all. The 16 free-energy barriers to a first reaction on metals were 26% off, mostly too low, which misses (rev-vdW-DF2 was 26% off, mostly too low, and misses). The 14 free-energy barriers to a layer's decomposition on metals were 51% off, mostly too high, which misses, and is no better than guessing one value for all (rev-vdW-DF2 was 50% off, and misses). The worst was four times too high, in a perfect layer that left its fragments no free site, and 3 more layers gave no value. The 10 chances that a precursor reacts at a collision were 4.2 decades off, too high in 8, which misses, and is no better than guessing one value for all (rev-vdW-DF2 was 4.0 decades off, too high in 8, and misses). About half of those references are our estimates from the dose that saturates a face, whereas the calculation is for its best site. The 12 chances that H₂ or CH₄ reacts at a collision with a metal were 1.6 decades off, too high in 12, which passes (rev-vdW-DF2 was 1.0 decades off, too high in 10, and passes). The 43 full layers' densities were 27% off, which misses. On metals the outcome was right for 42 of 43 molecules that react on heating, and 18 of 27 that leave whole, which misses. Another 5 of its slowest cases hadn't ended. No rate was checked for a precursor of Mo, Ru or Hf, on a native oxide, or for any precursor on a layer. The SiO₂ slab isn't in its lowest form. The values here count from the slab as it was prepared, unless they say otherwise.", "definitions": "Energies are electronic ones, in eV, with no zero-point term. A binding energy, a top and a reaction energy count from the surface and the molecule apart, and are negative where they lie lower. A reaction's top is its highest saddle, or what stands in for one, and its products may lie higher still. Its barrier is that top above the whole molecule's bound state, as it's given. No barrier was searched between that state and the gas or a path's start, so the desorption barrier is taken as the binding's size. A reaction's values are those of the site where its path was followed, and its product may lie lower at another. A table of the fastest reaction's rates takes each method's own fastest at each temperature. But on a layer each reaction's way in from the gas was followed too, and gives the top where it's the harder step. A layer's loss counts from the intact layer, with any co-reactant apart. It's that of one of the better-held molecules, so a weaker one may go sooner, and the last ones later. A method that has no value for it is given r²SCAN+rVV10's in the fates. Those and the uptakes are a freshly dosed layer's, before any co-reactant. A star marks what is bound to the surface, and ·H a molecule or ligand that has taken up a hydrogen.", "rates": {"about": "Rates are by transition-state theory, from each named method's energies on r²SCAN+rVV10's structures, with a value for each temperature. The spread is the range of the methods' logarithms. rev-vdW-DF2 and optB88-vdW are close kin, so their agreement shows little. Gases are ideal, with their translation, rigid rotation, symmetry number and spin. Calculated vibrations are r²SCAN+rVV10's harmonic ones, of the whole molecule and of the surface's light atoms that it engages. A small imaginary one counts as real, and any under 50 cm⁻¹ is raised to that. Vibrations from the clean face are r²SCAN+rVV10's harmonic ones for the same sort of state without the inhibitor, so they leave out any entropy that crowding takes. Estimated vibrations come from a rule of ours, which turns a gas's rigid motions into soft vibrations and is fitted to calculated ones, so their prefactors are only typical ones. On 919 calculated states, most of them outside that fit, it misses the free energy's thermal part by 12% on average (about 13-fold in a rate at 280 °C), and by far more with bulky ligands, so it's shifted to match a like calculated state where there is one. Every site is taken to cover 0.2 nm², to match the calculated one, to ignore its neighbours and to trap each molecule that strikes it while it's empty. Desorption follows from that by detailed balance. “At once” marks a constant over kT/h, about 10¹³ s⁻¹, where this theory fails and no spread is given. A reaction's rate is how fast an unreacted site is converted for good, if that were its only reaction. A product can fall back until its by-product leaves, or until a further step uses it up, which is assumed to take a second. Only the time that a site spends unreacted is counted, so a rate can exceed that step's. A reaction with no barrier, whose product lies below the bound molecule, is taken straight from the gas, with no wait as that molecule, so its rate is an upper limit. A layer's group that leaves as a molecule counts as lost only once it's in the gas. An H atom that splits off an arriving molecule on a metal is assumed not to return. The rate includes the wait for a molecule, so it can't exceed the collisions, and methods that all reach that limit may still differ on the barrier. Tunnelling, other conformers and a weakly bound molecule's free gliding are left out, so the spread isn't the whole error. These are single steps on an ideal face, and not rates of growth.", "celsius": [250, 400, 550], "pressures_Pa": {"precursor": 10, "inhibitor": 100, "co-reactant": 100}}, "surfaces": {"Mo(110)": {"is": "bare Mo(110)", "work_function_eV": {"r²SCAN+rVV10": 4.74}}, "SiO₂": {"is": "amorphous SiO₂ with 4.1 OH per nm²", "note": "This is one patch of 1.5 nm² of one glass, whose sites differ from each other and from other patches'. It has strained small rings, and hollows about 5 Å deep.", "slab's_band_edges_from_the_vacuum_eV": {"r²SCAN+rVV10": {"highest_filled": -8.15, "lowest_empty": -1.93}, "HSE06-D3(BJ)": {"highest_filled": -9.09, "lowest_empty": -1.75}}}}, "precursor_on_the_clean_surfaces": {"Mo(110)": {"cell": "1.12 nm², 64 atoms before the gas, 3×3 k-points and 570 eV", "whole_molecule": {"held_by": "4 bonds between its F and the face's Mo and 2 bonds between its Mo and the face's Mo", "shortest_distances_Å": {"its F to the face's Mo": 2.07, "its Mo to the face's Mo": 3.21}, "its_most_stretched_bond": "Mo–F, by 13%", "bader_charge_of_the_bound_molecule_e": -1.64, "binding_energy_eV": {"r²SCAN+rVV10": -3.39, "rev-vdW-DF2": -2.59, "optB88-vdW": -2.79, "spread": "0.80 eV (24%)"}, "vibrations": "calculated", "desorption": {"log10_prefactor_per_second_at_400_C": 15.7, "log10_rate_constant_per_second": {"r²SCAN+rVV10": [-15.9, -8.8, -4.3], "rev-vdW-DF2": [-8.1, -2.8, 0.6], "optB88-vdW": [-10.0, -4.3, -0.7], "spread": [7.8, 6.0, 4.9]}}}, "fastest_reaction_by_r²SCAN+rVV10_at_400_C": {"equation": "MoF₆ → MoF₄* + F* + F*", "doubts": ["Some of these results are doubtful; see the notes after them."], "sort": "a reaction in which its Mo–F bond parts", "bader_charge_of_the_gas's_atoms_at_its_end_e": -3.02, "reaction_energy_eV": {"r²SCAN+rVV10": -6.16, "rev-vdW-DF2": -5.26, "optB88-vdW": -5.4, "spread": "0.90 eV (15%)"}, "vibrations": "calculated", "notes_on_the_results": {"doubts": ["No barrier was found on the path to its product, so its rate is an upper limit.", "Its reaction energy is that of a lower form of the product, to which no way was calculated."]}}, "other_reactions": [{"equation": "MoF₆ → MoF₄* + F* + F*, in which further bonds part too", "doubts": ["Some of these results are doubtful; see the notes after them."], "r²SCAN+rVV10": {"reaction_energy_eV": -6.08}, "notes_on_the_results": {"doubts": ["Bonds other than its own changed too, and the energies include that.", "Its reaction energy is that of a lower form of the product, to which no way was calculated."]}}]}, "SiO₂": "It isn't given here."}, "inhibitor_on_the_clean_surfaces": {"Mo(110)": {"cell": "1.12 nm², 64 atoms before the gas, 3×3 k-points and 540 eV", "whole_molecule": {"held_by": "2 bonds between its O and the face's Mo", "shortest_distances_Å": {"its O to the face's Mo": 2.25}, "its_most_stretched_bond": "P–O, by 4%", "bader_charge_of_the_bound_molecule_e": -0.18, "binding_energy_eV": {"r²SCAN+rVV10": -2.02, "rev-vdW-DF2": -1.75, "optB88-vdW": -1.84, "spread": "0.27 eV (13%)"}, "vibrations": "calculated", "desorption": {"log10_prefactor_per_second_at_400_C": 18.7, "log10_rate_constant_per_second": {"r²SCAN+rVV10": [-0.3, 3.9, 6.6], "rev-vdW-DF2": [2.2, 5.9, 8.2], "optB88-vdW": [1.3, 5.2, 7.7], "spread": [2.5, 2.0, 1.6]}}}, "fastest_reaction_by_r²SCAN+rVV10_at_400_C": {"equation": "BuPO₃H₂ → O₂P(OH)Bu* + H*, by O–H scission", "doubts": ["Some of these results are doubtful; see the notes after them."], "sort": "scission of its O–H bond", "lengths_at_its_top_Å": {"O–H, parting": 1.22}, "bader_charge_of_the_gas's_atoms_at_its_end_e": -1.27, "reaction_energy_eV": {"r²SCAN+rVV10": -3.9, "rev-vdW-DF2": -3.47, "optB88-vdW": -3.57, "spread": "0.43 eV (11%)"}, "vibrations": "calculated", "log10_prefactor_per_second_at_400_C": 12.9, "notes_on_the_results": {"doubts": ["Its reaction energy is that of a lower form of the product, to which no way was calculated."]}}, "other_reactions": [{"equation": "BuPO₃H₂ → C₄H₁₀O₃P* + H*, by C–H scission", "doubts": ["Some of these results are doubtful; see the notes after them."], "r²SCAN+rVV10": {"reaction_energy_eV": -2.58}, "notes_on_the_results": {"doubts": ["Its reaction energy is that of a lower form of the product, to which no way was calculated."]}}, {"equation": "BuPO₃H₂ → PC₄H₁₁O₂* + O*", "doubts": ["Some of these results are doubtful; see the notes after them."], "r²SCAN+rVV10": {"reaction_energy_eV": -3.51}, "notes_on_the_results": {"doubts": ["Its reaction energy is that of a lower form of the product, to which no way was calculated."]}}]}, "SiO₂": {"whole_molecule": {"held_by": "2 hydrogen bonds between its O and the face's H and 2 hydrogen bonds between its H and the face's O", "shortest_distances_Å": {"its O to the face's H": 1.61, "its H to the face's O": 1.77}, "bader_charge_of_the_bound_molecule_e": 0.02, "binding_energy_eV": {"r²SCAN+rVV10": -1.62, "rev-vdW-DF2": -1.52, "optB88-vdW": -1.73, "HSE06-D3(BJ)": -1.7, "ωB97M-V": -1.57, "spread": "0.21 eV (13%)"}, "vibrations": "calculated", "desorption": {"log10_prefactor_per_second_at_400_C": 20.5, "log10_rate_constant_per_second": {"r²SCAN+rVV10": [5.8, 9.1, 11.2], "rev-vdW-DF2": [6.8, 9.9, 11.8], "optB88-vdW": [4.8, 8.3, 10.5], "HSE06-D3(BJ)": [5.0, 8.5, 10.7], "ωB97M-V": [6.3, 9.5, 11.5], "spread": [2.0, 1.6, 1.3]}}}, "fastest_reaction_by_r²SCAN+rVV10_at_400_C": {"equation": "OH* + BuPO₃H₂ → O₂P(OH)Bu* + H₂O", "sort": "condensation of its O–H with the face's O–H group", "lengths_at_its_top_Å": {"O–H, parting": 1.57, "Si–O, parting": 2.0, "H–O, forming": 1.0, "Si–O, forming": 1.71}, "reaction_energy_with_the_by_product_in_the_gas_eV": {"r²SCAN+rVV10": -0.85, "rev-vdW-DF2": -0.8, "optB88-vdW": -0.96, "HSE06-D3(BJ)": -0.97, "ωB97M-V": -0.88, "spread": "0.17 eV (20%)"}, "the_same_with_the_product_settled_to_a_lower_form_which_the_rates_do_not_use_eV": {"r²SCAN+rVV10": -1.06, "rev-vdW-DF2": -1.01, "optB88-vdW": -1.19, "HSE06-D3(BJ)": -1.18, "ωB97M-V": -1.04, "spread": "0.18 eV (17%)"}, "desorption_barrier_of_the_by_product_eV": {"r²SCAN+rVV10": 0.46, "rev-vdW-DF2": 0.36, "optB88-vdW": 0.41, "HSE06-D3(BJ)": 0.38, "ωB97M-V": 0.41, "spread": "0.10 eV (22%)"}, "vibrations": "calculated", "log10_prefactor_per_second_at_400_C": 12.1}, "other_reactions": [{"equation": "BuPO₃H₂ → O₂P(OH)Bu* + H*, by O–H scission, opening one of the face's Si–O bonds", "doubts": ["Some of these results are doubtful; see the notes after them."], "r²SCAN+rVV10": {"reaction_energy_eV": -1.45}, "notes_on_the_results": {"doubts": ["At 400 °C its product mostly falls back.", "Its top has no imaginary vibration among the atoms that were moved, so it's very flat, or needs more of the face to move.", "Its reaction energy is that of a lower form of the product, to which no way was calculated."]}}]}}, "inhibitor_layers": {"Mo(110)": {"form": "a layer of PC₄H₁₀O₃ from BuPO₃H₂, held by O–Mo bonds (BuPO₃H₂ → PC₄H₁₀O₃* + ½ H₂)", "doubts": ["Some of these results are doubtful; see the notes after them."], "height_Å": 8.9, "bonds_to_the_face": {"O–Mo": {"for_each_molecule": 2.8, "mean_Å": 2.26}}, "share_of_the_face_hidden_from_above": 1.0, "widest_opening_from_above_Å": 0.0, "widest_opening_with_one_missing_Å": 0.2, "energy_of_adding_the_first_eV": {"r²SCAN+rVV10": -3.11, "rev-vdW-DF2": -2.81, "optB88-vdW": -2.94, "spread": "0.30 eV (10%)"}, "loss_by_heat": {"equation": "2 PC₄H₁₀O₃* → PC₄H₁₀O₂* + PC₄H₉O₃* + HO*", "doubts": ["An acid's layer on a metal may also decompose by C–H scission, which wasn't searched, and so may go far sooner than this.", "Some of these results are doubtful; see the notes after them."], "reaction_energy_eV": {"r²SCAN+rVV10": 0.24, "rev-vdW-DF2": 0.19, "optB88-vdW": 0.3, "spread": "0.11 eV (46%)"}, "vibrations": "calculated and estimated", "notes_on_the_results": {"doubts": ["By r²SCAN+rVV10 at 400 °C its product mostly falls back, so its rate of crossing is an upper limit on its decomposing by this path.", "In 2 PC₄H₁₀O₃* → PC₄H₁₀O₂* + PC₄H₉O₃* + HO* nothing was followed to the gas. Its products lie where the path ended, which may be far above their lowest places. So the molecule may decompose nearly as fast as it crosses that top.", "No result was reached for P–C scission, which might be fast."]}}, "loss_by_H₂": {"equation": "C₄H₁₀O₃P* + H₂ → BuPO₃H₂ + H*", "doubts": ["Some of these results are doubtful; see the notes after them."], "vibrations": "calculated", "notes_on_the_results": {"doubts": ["Another proposed path, which might be lower, came to nothing in DFT.", "A stretch of its way has no located saddle, and a higher one may lie there.", "This is of H₂'s binding. No bound state of the whole molecule was found.", "The layer is crowded, in that its weakest molecule gains 1.9 eV less than a lone one in r²SCAN+rVV10. Any one molecule's loss can relieve that, so a fast loss may only thin the layer."]}}, "notes_on_the_results": {"doubts": ["The program warned of the cell with 10 molecules (density in vacuum)."]}}, "SiO₂": {"form": "a layer of PC₄H₁₀O₃ from BuPO₃H₂, held by O–Si bonds, in place of some of the face's OH (BuPO₃H₂ + OH* → PC₄H₁₀O₃* + H₂O)", "molecules_in_the_cell": 5, "molecules_per_nm2": 3.4, "height_Å": 6.0, "bonds_to_the_face": {"O–Si": {"for_each_molecule": 1.0, "mean_Å": 1.62}}, "hydrogen_bonds": {"the face's O–H to its O": {"for_each_molecule": 0.2, "mean_Å": 1.59}, "its O–H to the face's O": {"for_each_molecule": 0.2, "mean_Å": 1.89}}, "share_of_the_face_hidden_from_above": 0.88, "widest_opening_from_above_Å": 2.2, "widest_opening_with_one_missing_Å": 2.9, "face's_protons_left_in_the_cell": {"O–H": 1}, "energy_of_adding_the_first_eV": {"r²SCAN+rVV10": -1.03, "rev-vdW-DF2": -1.0, "optB88-vdW": -1.17, "HSE06-D3(BJ)": -1.16, "ωB97M-V": -1.01, "spread": "0.17 eV (17%)"}, "loss_by_heat": {"equation": "C₄H₁₀O₃P* + H* → BuPO₃H₂", "doubts": ["Some of these results are doubtful; see the notes after them."], "note": "In r²SCAN+rVV10 its top is crossed far faster than this, and the rate is set by the escape of what leaves.", "reaction_energy_with_the_by_product_in_the_gas_eV": {"r²SCAN+rVV10": 3.76, "rev-vdW-DF2": 3.46, "optB88-vdW": 3.73, "HSE06-D3(BJ)": 3.72, "ωB97M-V": 3.72, "spread": "0.30 eV (8%)"}, "vibrations": "calculated", "notes_on_the_results": {"doubts": ["The layer is crowded, in that its weakest molecule gains 0.4 eV less than a lone one in r²SCAN+rVV10. Any one molecule's loss can relieve that, so a fast loss may only thin the layer.", "At the end of the path of C₄H₁₀O₃P* + H* → BuPO₃H₂, what should leave has given a proton away, and is still bonded to the face's Si. So that state isn't the equation's products, and no energy is given for those on the surface."]}}, "loss_by_H₂": {"equation": "C₄H₁₀O₃P* + H₂ → BuPO₃H₂ + H*", "doubts": ["Some of these results are doubtful; see the notes after them."], "vibrations": "calculated", "notes_on_the_results": {"doubts": ["The layer is crowded, in that its weakest molecule gains 0.4 eV less than a lone one in r²SCAN+rVV10. Any one molecule's loss can relieve that, so a fast loss may only thin the layer."]}}}}, "precursor_on_a_full_layer": {"Mo(110)": {"note": "These take the layer as given, though r²SCAN+rVV10 doesn't show it to stay at 400 or 550 °C.", "cell": "1.54 nm², with 250 atoms in the slab and its layer, 2×2 k-points and a cutoff of 570 eV", "doubts": ["Some of these results are doubtful; see the notes after them."], "whole_molecule": {"held_by": "the charge that it has traded with the surface, with no bond or hydrogen bond, going by distances", "shortest_distances_Å": {"its F to an inhibitor's H": 2.25}, "height_of_its_Mo_above_the_undisturbed_layer's_highest_heavy_atom_Å": 2.7, "bader_charge_of_the_bound_molecule_e": -0.68, "binding_energy_eV": {"r²SCAN+rVV10": -1.52, "rev-vdW-DF2": -1.3, "optB88-vdW": -1.47, "spread": "0.22 eV (14%)"}, "vibrations": "estimated", "desorption": {"log10_prefactor_per_second_at_400_C": 15.3, "log10_rate_constant_per_second": {"r²SCAN+rVV10": [2.1, 5.0, 6.9], "rev-vdW-DF2": [4.2, 6.7, 8.2], "optB88-vdW": [2.5, 5.4, 7.2], "spread": [2.1, 1.7, 1.3]}}}, "notes_on_the_results": {"doubts": ["The bound precursor is partly or wholly an ion, with no bond to the face or the layer. Such ions repel, so this binding holds only for about one to a cell, and doesn't show that they would fill the sites. No hybrid checked that transfer of charge, which semilocal functionals tend to overstate."]}}, "SiO₂": {"whole_molecule": {"held_by": "bonding of its Mo to an inhibitor's O and hydrogen bonding of its F to an inhibitor's H", "shortest_distances_Å": {"its F to an inhibitor's H": 1.88, "its Mo to an inhibitor's O": 2.14}, "height_of_its_Mo_above_the_undisturbed_layer's_highest_heavy_atom_Å": -6.1, "bader_charge_of_the_bound_molecule_e": -0.26, "binding_energy_eV": {"r²SCAN+rVV10": -0.98, "rev-vdW-DF2": -0.51, "optB88-vdW": -0.92, "HSE06-D3(BJ)": -0.63, "spread": "0.47 eV (48%)"}, "vibrations": "estimated", "desorption": {"log10_prefactor_per_second_at_400_C": 16.2, "log10_rate_constant_per_second": {"r²SCAN+rVV10": [8.5, 10.3, 11.3], "rev-vdW-DF2": [13.0, "at once", "at once"], "optB88-vdW": [9.1, 10.7, 11.7], "HSE06-D3(BJ)": [11.9, 12.9, "at once"], "spread": [4.5, null, null]}}}, "other_reactions": [{"equation": "O–H* + MoF₆ → O–MoF₅* + HF", "doubts": ["Some of these results are doubtful; see the notes after them."], "r²SCAN+rVV10": {"reaction_energy_with_the_by_product_in_the_gas_eV": 1.24}, "notes_on_the_results": {"doubts": ["Other bonds changed too, or an inhibitor was pushed up, and the energies include that."]}}, {"equation": "MoF₆ → MoF₅* + F*", "doubts": ["Some of these results are doubtful; see the notes after them."], "notes_on_the_results": {"doubts": ["At 400 °C its product mostly falls back.", "Its saddle wasn't followed down to the reactants and the products."]}}]}}, "precursor_on_a_layer_with_one_molecule_missing": {"Mo(110)": {"note": "These take the layer as given, though r²SCAN+rVV10 doesn't show it to stay at 400 or 550 °C.", "cell": "1.54 nm², with 232 atoms in the slab and its layer, 2×2 k-points and a cutoff of 570 eV", "doubts": ["Some of these results are doubtful; see the notes after them."], "not_searched": ["The products of scission of its Mo–F bond didn't keep their bonds as DFT relaxed them."], "whole_molecule": {"held_by": "the charge that it has traded with the surface, with no bond or hydrogen bond, going by distances", "shortest_distances_Å": {"its Mo to an inhibitor's H": 2.9}, "height_of_its_Mo_above_the_undisturbed_layer's_highest_heavy_atom_Å": 1.0, "bader_charge_of_the_bound_molecule_e": -0.9, "binding_energy_eV": {"r²SCAN+rVV10": -2.15, "rev-vdW-DF2": -1.74, "optB88-vdW": -2.0, "spread": "0.41 eV (19%)"}, "vibrations": "estimated", "desorption": {"log10_prefactor_per_second_at_400_C": 15.3, "log10_rate_constant_per_second": {"r²SCAN+rVV10": [-4.0, 0.3, 3.1], "rev-vdW-DF2": [-0.1, 3.4, 5.5], "optB88-vdW": [-2.5, 1.5, 4.0], "spread": [3.9, 3.1, 2.4]}}}, "note_on_the_rates": "They take the molecule to wait as the bound ion, whose coverage isn't known. An empty site's rate, which is an upper limit, has a log10 of 4.1 at 400 °C in r²SCAN+rVV10.", "notes_on_the_results": {"doubts": ["The bound precursor is partly or wholly an ion, with no bond to the face or the layer. Such ions repel, so this binding holds only for about one to a cell, and doesn't show that they would fill the sites. No hybrid checked that transfer of charge, which semilocal functionals tend to overstate.", "The search met a form of the layer that lies 0.32 eV below the one that it was given, and its energies count from that."]}}, "SiO₂": {"doubts": ["Some of these results are doubtful; see the notes after them."], "whole_molecule": {"held_by": "bonding of its Mo to an inhibitor's O", "shortest_distances_Å": {"its Mo to an inhibitor's O": 2.08}, "height_of_its_Mo_above_the_undisturbed_layer's_highest_heavy_atom_Å": -3.2, "bader_charge_of_the_bound_molecule_e": -0.29, "binding_energy_eV": {"r²SCAN+rVV10": -1.09, "rev-vdW-DF2": -0.77, "optB88-vdW": -1.1, "HSE06-D3(BJ)": -0.97, "spread": "0.33 eV (30%)"}, "vibrations": "estimated", "desorption": {"log10_prefactor_per_second_at_400_C": 18.0, "log10_rate_constant_per_second": {"r²SCAN+rVV10": [8.2, 10.4, 11.8], "rev-vdW-DF2": [11.2, 12.7, "at once"], "optB88-vdW": [8.0, 10.3, 11.7], "HSE06-D3(BJ)": [9.3, 11.3, 12.5], "spread": [3.2, 2.4, null]}}}, "other_reactions": [{"equation": "O–H* + MoF₆ → O–MoF₅* + HF", "doubts": ["Some of these results are doubtful; see the notes after them."], "r²SCAN+rVV10": {"reaction_energy_with_the_by_product_in_the_gas_eV": 0.09}, "notes_on_the_results": {"doubts": ["Its saddle wasn't followed down to the reactants and the products."]}}, {"equation": "MoF₆ → MoF₅* + F*", "doubts": ["Some of these results are doubtful; see the notes after them."], "r²SCAN+rVV10": {"reaction_energy_eV": -0.26}, "notes_on_the_results": {"doubts": ["At 400 °C its product mostly falls back.", "Its saddle wasn't followed down to the reactants and the products.", "Other bonds changed too, or an inhibitor was pushed up, and the energies include that."]}}], "notes_on_the_results": {"doubts": ["A proton of the surface has already moved in the bound state, from which no path was searched, so a barrier from it is an upper limit, and a rate that waits on it a lower one.", "Other bonds changed too, or an inhibitor was pushed up, and the energies include that."]}}}, "comparison": {"about": "These are calculated steps on ideal slabs, and no forecast of whether or where a film grows, even where the methods agree. A rule that we built on such steps called 22 of 50 published cases of selective deposition rightly (44%), where always saying “no selectivity” gets 25. What follows comes from the same states as the rates above. The precursor's uptake is how often an empty site gains it for at least a second. Where the bound molecule stays that long, every collision is assumed to count, less any that a calculated saddle before that state turns back. Otherwise it's the collisions times the chance of its likeliest reaction that leaves its central atom there. It has a range where a product can fall back or carry that atom off, or where the whole molecule, if it ignored its neighbours, would fill most sites but leaves within a second, as the further step that uses that state up takes a second or no time. Where r²SCAN+rVV10 has a by-product leave within that second, its calculated exit is the further step, and gives no range. By our own criterion the inhibitor stays where a lone molecule takes the layer's form within 100 s at 100 Pa, and then can't return to the gas within a second. A form that loses an H to a metal, or an acidic one to a bare metallic nitride's N or a metal's adsorbed O (whose hop to the metal is assumed), stays instead unless it's over 0.2 eV uphill in free energy, with that H adsorbed or gone as H₂ at 0.1 Pa, and always where we lack the H's energy. The layer is then taken to be complete, unless heat removes one of its molecules, or takes one over the top of a scission on a metal (other than a β hydrogen's), within a second, which may only thin it, and the precursor then has no rate. Nor has it where a form that wouldn't last crosses such a top, or loses one of two fragments other than H, sooner than it returns to the gas. Otherwise, where no form stays the surface is taken to be clean, though a few molecules may still break there, and where only another form does, whose layer wasn't calculated, the precursor has no rate. A layer is full by our own cut-off on what a further molecule gains, and a missing molecule's site is as it was before the inhibitor came. Further bonds, cross-links and reactions of a molecule's leftover ligands are left out, and only a few sorts of loss were searched. A form that has given off a by-product is assumed not to return, though on a hydroxylated oxide it might, by taking a neighbouring OH's proton.", "the_inhibitor's_fate": {"Mo(110)": {"note": "These leave out a possible way of decomposing, which wasn't searched.", "r²SCAN+rVV10": ["stays", "thins or decomposes", "thins or decomposes"], "rev-vdW-DF2": ["stays but may not fill its layer", "thins or decomposes", "thins or decomposes"], "optB88-vdW": ["stays", "thins or decomposes", "thins or decomposes"]}, "SiO₂": {"r²SCAN+rVV10": ["stays", "stays", "stays"], "rev-vdW-DF2": ["stays", "stays", "stays"], "optB88-vdW": ["stays", "stays", "stays"], "HSE06-D3(BJ)": ["stays", "stays", "stays"], "ωB97M-V": ["stays", "stays", "stays"]}}, "at_400_C": {"the inhibitor": "By r²SCAN+rVV10, on Mo(110) the inhibitor thins or decomposes, and on SiO₂ it stays. On Mo(110) heat breaks up a better-held molecule of the layer in very roughly 10^-2 s (2 PC₄H₁₀O₃* → PC₄H₁₀O₂* + PC₄H₉O₃* + HO*, +0.2 eV), though its fragments may rejoin. What that leaves can differ from the calculated gap."}}, "run_times": {"about": "Measured hours of all the calculations that this pair draws on, most of which other records share. A card is a GPU.", "programs": ["dft", "dft", "PET-MAD-S 1.6.0", "dft-python", "simple-dftd3 1.7"], "r²SCAN+rVV10": {"core_hours": 4183.38, "card_hours": 0.6}, "rev-vdW-DF2": {"core_hours": 343.9}, "optB88-vdW": {"core_hours": 390.24}, "HSE06-D3(BJ)": {"core_hours": 51.06, "card_hours": 0.15}, "ωB97M-V": {"core_hours": 3.34, "card_hours": 0.28}, "searches, and other runs": {"core_hours": 1523.87, "card_hours": 0.3}}}